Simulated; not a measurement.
{"formula": "RuC3O3Br2", "space_group": "C2/m", "property": "effective masses", "method": {"name": "r²SCAN+rVV10 without spin–orbit coupling or phonons, as the bare bands' conductivity masses, averaged over each edge's carriers at 300 K", "program": "The DFT code and BoltzTraP2 26.3.1"}, "notes": ["A carrier's mass is the harmonic mean over directions.", "The distance to the next band is the least at one k-point, among the states within 0.1 eV of the edge.", "Values are capped at 50 mₑ. A heavier mass is only rough, and the interpolation's noise can make it far too light.", "Coordinates of k are in the reciprocal axes of the conventional cell.", "The remaining notes are on the crystal's structure and ground state.", "In a crystal of molecules, the gap in r²SCAN+rVV10 was typically 35 to 45% narrower than by G₀W₀ in our tests."], "structure": {"cell": {"a": 10.514, "b": 7.354, "c": 9.212, "beta": 107.31}, "sites": [["Ru", "4i", 0.0645, 0, 0.2154], ["C", "4i", 0.2438, 0, 0.209], ["C", "8j", 0.0963, 0.1873, 0.3606], ["O", "4i", 0.353, 0, 0.2139], ["O", "8j", 0.112, 0.3045, 0.4445], ["Br", "4g", 0, 0.2401, 0], ["Br", "4i", 0.1758, 0, 0.7708]], "relaxed_in": "r²SCAN+rVV10", "starting_structure": "a calculated one from the Materials Project"}, "values": {"electron_mass_mₑ": 5.1, "electron_masses_by_direction_mₑ": {"along b": 3.1, "at 8° from a": 5.1, "at 8° from the normal to the ab plane": 14}, "electron_density_of_states_mass_mₑ": 7.5, "effective_density_of_conduction_states_at_300_K_per_cm3": 5.2e+20, "conduction_bottom_at": "near k = (0.04, 0.29, 0.44)", "distance_to_the_next_conduction_band_eV": 0.4, "hole_mass_mₑ": 6.5, "hole_masses_by_direction_mₑ": {"along a": 3.1, "along b": 7.3, "normal to the ab plane": "over 50"}, "hole_density_of_states_mass_mₑ": 7.0, "effective_density_of_valence_states_at_300_K_per_cm3": 4.7e+20, "valence_top_at": "Γ", "distance_to_the_next_valence_band_eV": 0.06}, "ground_state": {"method": "r²SCAN+rVV10", "program": "dft", "energy_above_hull_meV_per_atom": 48, "magnetic_order": "none"}, "notes_on_the_results": {"notes": ["Holes, whose edge lies at Γ: 3.12 mₑ along a, 7.34 along b and 260 normal to the ab plane, with a harmonic mean of 6.51. Their density-of-states mass, with all bands and valleys, is 7.04 mₑ. At the edge's own wavevector, the next band lies 0.18 eV lower. Among the states within 0.1 eV of the edge, that vertical distance falls to about 0.06 eV."], "on_the_method": {"known_error": "We have no test on crystals of molecules or on bands as narrow as its electrons' and holes', whose masses depend strongly on the functional, and whose real carriers often hop as small polarons."}}, "run_times": {"this_property": ["r²SCAN+rVV10 single point with band energies, 4 runs (18 atoms, 30 k-points): from 7 s (bands at 57 k-points) to 38 s (bands at 320 k-points) on 16 vCPUs (AMD EPYC), summing to 94 s.", "r²SCAN+rVV10 single point with band energies, 2 runs (18 atoms, 30 k-points): 8 s (bands at 5 k-points) and 8 s (bands at 1 k-point) on 4 vCPUs (AMD EPYC).", "BoltzTraP2, band interpolation and Boltzmann transport (18 atoms, 7 bands, 310 irreducible k-points): 7 s on 4 vCPUs (AMD EPYC).", "Together these used 27 vCPU-minutes."]}}